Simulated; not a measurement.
{"formula": "Ca2ScAu2", "space_group": "P4/mbm", "property": "electric field gradients and quadrupole couplings", "method": {"name": "r²SCAN", "program": "dft", "known_error": "These runs use's own PAW data, which differ from the ground state's."}, "notes": ["The gradients are for atoms at rest. Vzz is the tensor's principal value of largest size. A coupling is the size of eQVzz/h, for the isotope's tabulated quadrupole moment Q (Stone, IAEA, INDC(NDS)-0833, 2021).", "Spin–orbit coupling is left out, which can move the gradients at and beside Au. In our tests it moved some heavy elements' by next to nothing, and Bi's in Bi₂Se₃ by over half."], "caution": "Some of these results are doubtful; see the notes after them.", "structure": {"cell": {"a": 7.475, "c": 4.452}, "sites": [["Ca", "4g", 0.1669, 0.6669, 0], ["Sc", "2b", 0, 0, 0.5], ["Au", "4h", 0.3619, 0.8619, 0.5]], "relaxed_in": "r²SCAN", "starting_structure": "a calculated one from the Alexandria database"}, "values": {"sites": {"Ca": {"Vzz_1e21_V_per_m2": -1.53, "asymmetry": 0.52, "isotope": "43Ca", "quadrupole_coupling_size_MHz": 1.51, "highest_NQR_line_MHz": 0.314}, "Sc": {"Vzz_1e21_V_per_m2": 2.62, "asymmetry": 0.0, "isotope": "45Sc", "quadrupole_coupling_size_MHz": 13.9, "highest_NQR_line_MHz": 2.98}, "Au": {"Vzz_1e21_V_per_m2": -7.39, "asymmetry": 0.24, "Vzz_axis": "at right angles to c (towards a neighbouring Au)", "isotope": "197Au", "quadrupole_coupling_size_MHz": 97.7, "highest_NQR_line_MHz": 49.3}}}, "ground_state": {"method": "r²SCAN", "program": "dft", "energy_above_hull_meV_per_atom": 86, "magnetic_order": "none"}, "notes_on_the_results": {"notes": ["By Löwdin's projections in the DFT code, Au's d orbitals hold 9.66 electrons, and dxy + dx²−y² − (dxz + dyz)/2 − dz² is −0.02, with z along the axis of Vzz. These counts move charge from anions to cations, so they compare only between sites with like neighbours, and to about 0.03 electron. A positive imbalance makes Vzz more positive, but uneven p orbitals, which aren't counted, often outweigh it.", "The gradient at Au is less sure than the known error says. Those of linear gold(I) were 11 to 38% too small, and those of square-planar gold(III) up to 1.9 mm/s off, most of all where the measured one is near zero.", "At Ca and Sc, a coarser mesh of k-points may change the gradient by up to a quarter, or by 0.04 × 10²¹ V/m² where it is small."]}, "run_times": {"this_property": ["r²SCAN single point with electric field gradients (10 atoms, 1,536 k-points): 82 s on 4 vCPUs (Intel Xeon).", "r²SCAN single point with electric field gradients on a coarser k-mesh as a check (10 atoms, 720 k-points): 66 s on 4 vCPUs (Intel Xeon).", "r²SCAN single point (10 atoms, 350 k-points): 31 s on 4 vCPUs (Intel Xeon).", "Together these used 12 vCPU-minutes."]}}